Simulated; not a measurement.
{"formula": "CuMnTaO6", "space_group": "P4_2nm", "property": "magnetic ordering temperature, exchange couplings and magnons", "method": {"name": "r²SCAN linear response, with a classical Monte Carlo", "program": "The DFT code and UppASD 6.0.2"}, "notes": ["These values belong to the calculated collinear order, which may well not be the real one, and another order would have others.", "The spins are turned slightly, with all the electrons free to relax, and the energy is mapped on E = −Σ J e·e over pairs of unit vectors, so a positive J favours parallel spins.", "The response leaves out the U with which the crystal was relaxed.", "The model leaves out anisotropy, which can hold a collinear order against a small gain.", "The Curie–Weiss temperature is much rougher than an ordering temperature, and can have the wrong sign where couplings compete.", "A coupling's neighbours are the number of such pairs that an atom of its first site has, on average.", "An element's sites are numbered as they come in the structure.", "The values leave out spin–orbit coupling.", "The remaining notes are on the crystal's structure and ground state.", "In our tests on ten oxides and oxychlorides of divalent Cu, the gap in r²SCAN with a U missed measured ones by 0.4 eV on average, and was from 1.0 too narrow to 0.4 too wide.", "r²SCAN+U can choose the wrong magnetic order, or give one to a crystal that really has none.", "Where Cu is beyond divalent, the gap and the moments can be false: r²SCAN with a U gave both to LaCuO₃, whose films are paramagnetic metals (Wang et al., arXiv:2504.07369, 2025)."], "caution": "Some of these results are doubtful; see the notes after them.", "structure": {"cell": {"a": 4.557, "c": 8.896}, "sites": [["Cu", "2a", 0, 0, 0], ["Mn", "2a", 0, 0, 0.3327], ["Ta", "2a", 0, 0, 0.6685], ["O", "4c", 0.1926, 0.1926, 0.4956], ["O", "4c", 0.1906, 0.1906, 0.1726], ["O", "4c", 0.206, 0.206, 0.8297]], "relaxed_in": "r²SCAN+U (U = 3 eV on Cu and 1.7 eV on Mn)", "starting_structure": "a calculated one from the Alexandria database"}, "values": {"neel_temperature_K": null, "mean_field_temperature_K": null, "curie_weiss_temperature_K": -214, "model_keeps_the_order": false, "magnon_bandwidth_meV": null, "mean_spins_with_what_they_induce_μB": {"Cu": 1.82, "Mn": 2.93}, "chief_couplings": [{"pair": "Cu–Mn", "distance_Å": 2.96, "neighbours": 1, "spins": "opposed", "J_meV": -10.2}, {"pair": "Cu–Mn", "distance_Å": 3.55, "neighbours": 2, "spins": "opposed", "J_meV": -11.0}, {"pair": "Cu–Mn", "distance_Å": 3.55, "neighbours": 2, "spins": "parallel", "J_meV": -6.7}, {"pair": "Cu–Mn", "distance_Å": 5.43, "neighbours": 4, "spins": "half opposed", "J_meV": -0.9}, {"pair": "Mn–Mn", "distance_Å": 4.56, "neighbours": 4, "spins": "half opposed", "J_meV": -1.2}, {"pair": "Mn–Mn", "distance_Å": 5.49, "neighbours": 2, "spins": "parallel", "J_meV": 1.4}, {"pair": "Mn–Mn", "distance_Å": 5.49, "neighbours": 2, "spins": "opposed", "J_meV": 0.9}, {"pair": "Mn–Mn", "distance_Å": 5.49, "neighbours": 4, "spins": "half opposed", "J_meV": -0.5}, {"pair": "Cu–Cu", "distance_Å": 6.44, "neighbours": 4, "spins": "opposed", "J_meV": -7.5}]}, "ground_state": {"method": "r²SCAN+U", "program": "dft", "energy_above_hull_meV_per_atom": 85, "magnetic_order": "antiferromagnetic"}, "notes_on_the_results": {"notes": ["In this calculation it is an insulator. The moments on O1 (0.13 μB) and O3 (0.14 μB) count as induced, and not as spins. Induced moments are by Hirshfeld's partitioning.", "All of one atom's couplings add up to: Cu +49.6, Mn +21.5 meV. In such a sum each counts as positive where it favours this order. The model fades them out between 7 and 14 Å, and each sum is of the faded ones, though the chief couplings are given whole. Pairs that the crystal's symmetry relates have different couplings in this order, which no Heisenberg model on a rigid lattice would give. The couplings are therefore averaged, and then add up to: Cu +40.9, Mn +12.5 meV. In the model, parallel spins lie 46 meV per spin above this order, with the structure held.", "Cooled in UppASD, the model ends in a spiral or canted state, 5.3 meV per spin below this order. That gain is 28.6% of the cooled state's energy. In that state the Cu–Mn pairs at 3.55 Å that are parallel in this order have a mean cosine of −0.62, and the Cu–Cu pairs at 6.44 Å that are opposed in this order have a mean cosine of −0.22. That is for the averaged couplings. With those that were calculated, a small turn lowers this order's energy.", "In a classical Monte Carlo (UppASD) the cooled state orders at 63 K, against 147 K in mean field. Since that state isn't the collinear order that was calculated, neither of its temperatures is given as a value. Couplings from small turns may not hold so far from the calculated order, so they suggest only that turning some spins would lower it.", "The response is on a k-mesh of 80 points, with a smearing of 0.05 eV.", "With the same couplings, quantum spins that all had one S would have mean-field and Curie–Weiss temperatures (S + 1)/S times as large as these classical ones. But the model's moments differ in size, and if the real spins do too, no such factor holds.", "For Cr, Mn, Fe and Ni, r²SCAN's couplings are usually too strong (judging by Alaei et al., arXiv:2504.15764). Classical spins order too low, which partly hides that in the temperature.", "On Cu, r²SCAN's magnons are probably too high, as Sr₂CuO₂Cl₂'s are by nearly half.", "The remaining notes are on the crystal's structure and ground state.", "In its magnetic order, a distortion shifts atoms by up to 0.01 Å, which is averaged out in the structure that is given."]}, "run_times": {"this_property": ["r²SCAN single point (36 atoms, 48 k-points, spin-polarised, light settings): 48 s on 16 vCPUs (Intel Xeon).", "r²SCAN single point with exchange couplings (36 atoms, 80 k-points, spin-polarised): 28 min on 16 vCPUs (Intel Xeon).", "UppASD, classical Heisenberg Monte Carlo temperature scan with the model's ground state (8 spins and 1,020 couplings per cell, supercells of some thousands of spins): 4.8 min on 2 vCPUs (AMD EPYC).", "Together these used 7.7 vCPU-hours."]}}